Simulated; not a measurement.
{"material": "R-3c Zr₃O(10-11) on I-4 Zr₃Te(100)", "family": "joints between two conductors", "design": {"substrate": "Zr3Te", "film": "Zr3O", "fit": 1}, "method": "One abrupt interface between two stoichiometric slabs in vacuum, at 0 K, with the film strained to the substrate. Indices are on the axes of each space group's standard setting. Each crystal was relaxed beforehand in r²SCAN+rVV10 in VASP. The learned potential PET-MAD ranked its faces and endings, and with D3 chose the arrangement, and but for magnetic metals and some other magnets set the film's thinning and inner displacements and each slab's far face, which DFT holds as they are. r²SCAN+rVV10 in our DFT code (PAW, 480 eV, dipole correction) relaxed up to 6 Å on each side of the interface, and the same atoms of each slab alone, for up to three pairs of endings. The values are those of the pair with the highest work of separation less the cost of its two cuts, which is the potential's less what the bare slabs gain in DFT.", "check_against_measurements": {"summary": "The works were compared with published values for 30 pairs. The 6 pairs of solid elements, whose values rest on estimated surface energies, were 0.27 J/m² off (root mean square), but the 24 of a metal on a carbide, nitride or boride, mostly measured as liquid drops and then raised by 28% (the median by which the solid metals' calculated surface energies exceed their liquids' measured surface tensions), were 1.3 J/m² too high on average, and their differences hardly beat predicting none (1.15 against 1.26 J/m²). The work functions of 41 faces, nearly all of elements, were 0.31 eV off, and 0.11 eV too low on average. Works between other compounds, and the distance, are unchecked. About a fifth of the library was added after this comparison: most of its magnets, ordered alloys and semimetals, every crystal of over 24 atoms, and those with Pr, Nd or a noble gas.", "properties": {"work of separation": {"bar": "missed, with an error in a change of 1.18 J/m², against a bar of 0.45 and 1.44 for predicting no change", "least_change_taken_as_resolved": "1.45 J/m²"}, "contact potential": {"bar": "missed, with an error in a change of 0.41 eV, against a bar of 0.30 and 0.82 for predicting no change", "least_change_taken_as_resolved": "0.45 eV"}}}, "warnings": ["Nothing tests how far the two crystals would react in time, or whether this interface could be grown. Other faces, endings or oxygen contents can give very different values."], "substrate": {"formula": "Zr3Te", "space_group": "I-4", "lattice_lengths_A": [11.365, 11.365, 5.649], "face": "(100)", "cells_in_the_ending": 1, "outer_planes_before_relaxing": "Zr₂, ZrTe at 0.9 Å, ZrTe at 1.5 Å, Zr₂ at 2.2 Å", "on_the_relaxed_bare_face": "each element's outermost atom lies at a depth of 0.0 Å for Zr and 0.1 Å for Te", "bare_work_function_eV": 3.25}, "film": {"formula": "Zr3O", "space_group": "R-3c", "lattice_lengths_A": [5.644, 5.644, 15.541], "face": "(10-11)", "cells_in_the_ending": 1, "outer_planes_before_relaxing": "Zr, Zr at 0.7 Å, O at 1.2 Å, Zr at 1.6 Å", "on_the_relaxed_bare_face": "each element's outermost atom lies at a depth of 0.0 Å for Zr and 0.9 Å for O", "note": "The lattice lengths are the unstrained crystal's, and the bare levels the strained film's.", "bare_work_function_eV": 3.18}, "fit": "2 cells of Zr₃O(10-11) on 1 of Zr₃Te(100), with [1-210] along [001], in 64.2 Å² and 88 atoms; the film is strained by +4.7% and +0.1% in the plane and −2.0% along its normal", "values": {"work_of_separation_J_per_m2": 3.25, "shortest_distance_across_A": 2.2, "contact_potential_eV": -0.07}, "standard_errors": {"work_of_separation_J_per_m2": 0.07, "contact_potential_eV": 0.32}, "definitions": {"work_of_separation_J_per_m2": "The energy to part the interface into two relaxed slabs, with the film still strained.", "shortest_distance_across_A": "The shortest distance between an atom of the substrate and one of the film.", "contact_potential_eV": "The film's work function less the substrate's, on the bare faces that join.", "standard_errors": "Rough allowances for tied endings, a field in a slab, charge in r²SCAN's bands or a semimetal's gap on the k-mesh. They aren't statistical, and leave out the method's own error."}, "search": ["the learned potential PET-MAD, with D3's dispersion, relaxed 108 placings of 9 pairs of endings, and has a work of separation of 3.31 J/m² for this one", "Zr₃Te ends, before relaxing and in one cell of its face, in Zr₂, ZrTe at 0.9 Å, ZrTe at 1.5 Å, Zr₂ at 2.2 Å", "Zr₃O ends, before relaxing and in one cell of its face, in Zr, Zr at 0.7 Å, O at 1.2 Å, Zr at 1.6 Å"], "other_endings": ["in the same DFT with Zr₃O ending in Zr, O at 0.4 Å, Zr at 0.9 Å, Zr at 1.6 Å, which ranks 0.15 J/m² behind: contact potential −0.10 eV and work of separation 3.10 J/m², with a bare work function of 3.15 eV for Zr₃O and O–Zr nearest across (its joined cell's furthest atom, of Zr, moved 1.11 Å)", "in the same DFT with Zr₃Te ending in Zr, ZrTe at 0.7 Å, Zr at 0.9 Å, ZrTe at 1.6 Å and Zr₃O ending in O, Zr at 0.4 Å, Zr at 1.2 Å, Zr at 1.9 Å, which ranks 0.25 J/m² behind: contact potential +0.57 eV and work of separation 3.13 J/m², with a bare work function of 3.16 eV for Zr₃Te, a bare work function of 3.73 eV for Zr₃O and O–Zr nearest across (its joined cell's furthest atom, of Zr, moved 2.12 Å; less sure, for a rearranged joined cell)", "another pair of endings ties with the first, in this ranking or in the potential's alone, so its values could have come first"], "bonding": "shortest distance across 2.20 Å (O–Zr, the film's atom first); contacts within 1.17 times their covalent radii and 0.7 Å of both atoms' shortest: O–Zr 3.1 per nm² at 2.20–2.38 Å, Zr–Zr 14.0 per nm² at 2.72–3.69 Å, Zr–Te 6.2 per nm² at 2.85–3.28 Å", "structure": {"cell_A": [[5.649, 0.0, 0.0], [0.0, 11.365, 0.0], [0.0, 0.0, 40.32]], "symbols": "Zr Zr Te Zr Zr Te Zr Zr Zr Zr Te Zr Zr Te Zr Zr Zr Zr Te Zr Zr Te Zr Zr Zr Zr Te Zr Zr Te Zr Zr Zr Zr Te Zr Zr Te Zr Zr Zr Zr Te Zr Zr Te Zr Zr Zr O Zr Zr Zr O Zr Zr Zr O Zr Zr Zr O Zr Zr Zr O Zr Zr Zr O Zr Zr Zr O Zr Zr Zr O Zr Zr Zr O Zr Zr Zr O Zr Zr", "substrate_atoms": 48, "positions_from_the_learned_potential_A": [[1.4, 6.01, 6.61], [2.75, 8.56, 6.99], [4.21, 5.9, 6.84], [0.04, 2.4, 7.37], [2.69, 3.63, 8.02], [1.1, 10.94, 7.7], [5.63, 8.12, 8.27], [3.97, 11.13, 8.78], [0.17, 4.78, 9.27], [2.71, 6.82, 9.41], [4.33, 2.4, 10.0], [1.47, 1.55, 10.05], [1.54, 9.75, 10.5], [4.38, 8.97, 10.76], [2.6, 4.49, 11.32], [0.24, 6.63, 11.56], [4.11, 0.22, 11.95], [0.07, 3.21, 12.46], [1.28, 0.37, 12.75], [2.75, 7.8, 12.81], [5.57, 9.25, 13.56], [4.11, 5.32, 13.62], [2.9, 2.47, 13.91], [1.29, 5.47, 14.42], [3.04, 10.43, 14.85], [5.43, 1.17, 15.09], [1.54, 8.09, 15.66], [4.36, 7.29, 15.81], [4.36, 4.08, 16.24], [1.54, 3.28, 16.39], [5.43, 10.2, 16.96], [3.04, 0.93, 17.2], [1.28, 5.92, 17.6], [2.85, 8.88, 18.14], [4.11, 6.05, 18.38], [5.64, 2.06, 18.48], [2.79, 3.54, 19.17], [1.2, 10.87, 19.5], [5.51, 8.19, 19.69], [4.03, 11.29, 20.04], [0.21, 4.77, 20.49], [2.43, 6.7, 20.55], [4.47, 2.42, 21.23], [1.55, 1.61, 21.68], [0.75, 9.83, 22.53], [3.55, 9.12, 21.76], [2.93, 4.34, 22.53], [4.89, 6.72, 22.53], [4.24, 2.75, 33.71], [5.22, 7.4, 33.56], [3.49, 6.16, 33.22], [1.55, 3.43, 32.48], [0.51, 6.44, 31.78], [2.38, 5.3, 31.41], [4.19, 4.1, 30.96], [3.19, 7.16, 30.29], [1.39, 4.52, 29.47], [5.15, 3.25, 29.11], [0.44, 7.66, 28.76], [4.26, 5.02, 28.01], [3.28, 8.02, 27.31], [5.18, 6.86, 26.9], [1.33, 5.56, 26.45], [3.12, 2.96, 25.53], [4.17, 5.91, 25.13], [2.25, 4.81, 24.57], [0.28, 3.6, 23.92], [1.75, 6.88, 23.59], [1.41, 8.43, 33.71], [2.39, 1.72, 33.56], [0.67, 0.48, 33.22], [4.38, 9.11, 32.48], [3.34, 0.75, 31.78], [5.21, 10.98, 31.41], [1.37, 9.78, 30.96], [0.36, 1.48, 30.29], [4.22, 10.2, 29.47], [2.33, 8.93, 29.11], [3.25, 2.0, 28.69], [1.5, 10.71, 27.91], [0.43, 2.46, 27.21], [2.29, 1.22, 26.8], [4.2, 0.01, 26.44], [0.34, 8.68, 25.68], [1.31, 0.46, 24.91], [5.23, 10.46, 24.5], [3.25, 9.26, 24.6], [4.08, 0.61, 23.36]], "relaxed_positions_A": [[1.4, 6.01, 6.61], [2.75, 8.56, 6.99], [4.21, 5.9, 6.84], [0.04, 2.4, 7.37], [2.69, 3.63, 8.02], [1.1, 10.94, 7.7], [5.63, 8.12, 8.27], [3.97, 11.13, 8.78], [0.17, 4.78, 9.27], [2.71, 6.82, 9.41], [4.33, 2.4, 10.0], [1.47, 1.55, 10.05], [1.54, 9.75, 10.5], [4.38, 8.97, 10.76], [2.6, 4.49, 11.32], [0.24, 6.63, 11.56], [4.11, 0.22, 11.95], [0.07, 3.21, 12.46], [1.28, 0.37, 12.75], [2.75, 7.8, 12.81], [5.57, 9.25, 13.56], [4.11, 5.32, 13.62], [2.9, 2.47, 13.91], [1.29, 5.47, 14.42], [3.04, 10.43, 14.85], [5.43, 1.17, 15.09], [1.54, 8.09, 15.66], [4.36, 7.29, 15.81], [4.36, 4.08, 16.24], [1.54, 3.28, 16.39], [5.43, 10.2, 16.96], [3.04, 0.93, 17.2], [1.3, 5.9, 17.63], [2.87, 8.92, 18.15], [4.12, 6.04, 18.37], [5.62, 2.11, 18.48], [2.78, 3.53, 19.21], [1.21, 10.93, 19.48], [5.57, 8.17, 19.64], [4.06, 11.33, 20.04], [0.23, 4.75, 20.51], [2.48, 6.7, 20.57], [4.49, 2.42, 21.29], [1.54, 1.6, 21.74], [0.82, 9.84, 22.54], [3.64, 9.15, 21.7], [2.91, 4.32, 22.57], [4.84, 6.71, 22.53], [4.22, 2.74, 33.76], [5.2, 7.39, 33.61], [3.47, 6.15, 33.27], [1.54, 3.42, 32.52], [0.5, 6.42, 31.83], [2.37, 5.29, 31.45], [4.18, 4.09, 31.0], [3.17, 7.15, 30.33], [1.37, 4.5, 29.52], [5.13, 3.23, 29.16], [0.43, 7.66, 28.8], [4.26, 4.99, 28.03], [3.28, 8.02, 27.35], [5.14, 6.84, 26.94], [1.3, 5.57, 26.5], [3.1, 2.92, 25.59], [4.13, 5.89, 25.15], [2.2, 4.76, 24.61], [0.29, 3.56, 24.01], [1.69, 6.81, 23.61], [1.4, 8.42, 33.76], [2.37, 1.71, 33.61], [0.65, 0.47, 33.27], [4.36, 9.1, 32.52], [3.32, 0.74, 31.83], [5.19, 10.97, 31.45], [1.35, 9.77, 31.0], [0.34, 1.47, 30.33], [4.2, 10.19, 29.52], [2.31, 8.92, 29.16], [3.24, 1.97, 28.72], [1.47, 10.69, 27.96], [0.42, 2.41, 27.25], [2.28, 1.16, 26.82], [4.15, -0.08, 26.44], [0.34, 8.61, 25.74], [1.3, 0.42, 24.92], [5.24, 10.41, 24.49], [3.34, 9.11, 24.55], [4.05, 0.51, 23.35]], "largest_force_eV_per_A": 0.037}, "run_times": ["structure search with the learned potential PET-MAD and D3 (88 atoms): 300 s on 16 vCPUs (Intel Xeon).", "r²SCAN+rVV10 relaxation of a slab in our DFT code, 8 runs (40 to 88 atoms): 43 to 389 s each on 16 vCPUs (AMD EPYC).", "r²SCAN+rVV10 single point of a slab in our DFT code, 8 runs (40 to 88 atoms): 35 to 218 s each on 16 vCPUs (AMD EPYC, Intel Xeon)."]}